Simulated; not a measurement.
{"formula": "In3AlN4", "space_group": "Cm", "property": "core-level binding energy in X-ray photoemission", "of": {"line": "In 3d5/2"}, "method": {"name": "HSE06 without the valence electrons' spin–orbit coupling, with a core electron taken out of one atom in a supercell of 64 atoms, and the valence electrons relaxed (ΔSCF)", "program": "dft", "known_error": "In our tests without moments, this calculation in HSE06 put 15 measured lines of elements past Ti too low by 0.4 to 2.8 eV, so only differences between one element's crystals should be set against measurements."}, "notes": ["The hole leaves the supercell charged. The DFT code adds 0.31 eV for its periodic images, with the electrons' permittivity of 6.6 to 6.9 that it gives in r²SCAN.", "Counted from the valence band's top, an energy tells as much of that top as of the atom's charge, and a spectrum that is counted from the Fermi level would lie higher.", "The sites of In are numbered as the structure lists them, and a value without a site is the mean over its atoms.", "The energies are the calculation's own, with no measured line to set their scale. In the supercell, the DFT code's search for a lower state of the electrons was off. Satellites, vibrations and surfaces are left out."], "values": {"binding_energy_from_the_valence_band_top_eV": 440.05, "binding_energy_from_the_valence_band_top_by_site_eV": {"In1": 440.01, "In2": 440.15, "In3": 439.99}, "counted_from": "the valence band's top"}, "structure": {"cell": {"a": 12.596, "b": 3.421, "c": 5.952, "beta": 117.86}, "sites": [["In", "2a", 0, 0, 0], ["In", "2a", 0.2424, 0, 0.9055], ["In", "2a", 0.4867, 0, 0.4897], ["Al", "2a", 0.7442, 0, 0.4169], ["N", "2a", 0.1964, 0, 0.2227], ["N", "2a", 0.4326, 0, 0.0973], ["N", "2a", 0.6818, 0, 0.6555], ["N", "2a", 0.9157, 0, 0.5901]], "relaxed_in": "r²SCAN", "starting_structure": "an ordered model of a disordered alloy, made by putting other elements into a structure from the Materials Project or the Crystallography Open Database and relaxing it with the learned potential PET-OMat"}, "ground_state": {"method": "r²SCAN", "program": "dft", "energy_above_hull_meV_per_atom": 69, "magnetic_order": "none"}, "notes_on_the_results": {"notes": ["The same calculation in plain r²SCAN gives a mean of 442.89 eV. Part of that difference is the core's own, and alike in all of the element's crystals.", "The remaining notes are on the crystal's structure and ground state.", "At its size, the gap in r²SCAN is typically 20 to 40% too narrow, by our tests, and can be under half the real one."]}, "run_times": {"this_property": ["HSE06 single point (8 atoms, 64 k-points): 19 s on 16 vCPUs (AMD EPYC).", "r²SCAN DFPT permittivity and Born charges with their ground state (8 atoms, 288 k-points, further k-points of its own for the field's response): 25 s on 16 vCPUs (AMD EPYC).", "pydefect, image-charge correction: 2 s on 4 vCPUs (AMD EPYC).", "HSE06 ΔSCF core-level binding energy from a ground state and a spin-polarised core-hole run, 3 runs (64 atoms, 8 k-points): 14 min each on 32 vCPUs (AMD EPYC), summing to 41 min.", "r²SCAN single point (8 atoms, 64 k-points): 7 s on 4 vCPUs (AMD EPYC).", "r²SCAN ΔSCF core-level binding energy from a ground state and a spin-polarised core-hole run, 3 runs (64 atoms, 8 k-points): 72 to 74 s each on 16 vCPUs (AMD EPYC), summing to 3.6 min.", "Together these used 23 vCPU-hours."]}}